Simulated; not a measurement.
{"formula": "Ba2AlTaO6", "space_group": "Fm-3m", "property": "Seebeck coefficient against doping and temperature", "of": {"carriers": "holes"}, "method": {"name": "Boltzmann equation at a constant relaxation time, on r²SCAN's bands with spin–orbit coupling", "program": "The DFT code and BoltzTraP2 26.3.1", "known_error": "In our only tests with gaps over 1 eV in r²SCAN, on three oxides and TiCoSb, whose gaps reach 2.2 eV, it fell short of all 14 measured coefficients, typically by a third."}, "notes": ["BoltzTraP2 interpolated the bands from 61 k-points that symmetry leaves distinct, and misses further points near the edges by about 1 meV.", "Each mass is that of one parabolic band with as many holes and the same conductivity or Seebeck coefficient.", "While one sign of carrier conducts, the coefficient depends on how the relaxation time changes with energy, and not on its length. The second set of values has scattering in proportion to the density of states, which in doped crystals missed measurements by more, nearly always falling short, and sometimes had the wrong sign.", "Doping only moves the Fermi level in the static crystal's bands, which is crude at 10²¹ per cm³. Phonon drag and polarons are left out, and whether the crystal can be so doped or so heated isn't calculated.", "The remaining notes are on the crystal's structure and ground state.", "In a wide-gap oxide of Ti, V, Nb, Ta, Mo or W, the gap in r²SCAN is typically 0 to 15% below the measured edge of absorption, by our tests.", "With spin–orbit coupling a gap in r²SCAN is usually too narrow, so it needn't be nearer the real one than the gap without."], "caution": "Some of these results are doubtful; see the notes after them.", "values": {"net_doping_per_cm3": [1e+18, 1e+19, 1e+20, 1e+21], "seebeck_coefficient_microvolt_per_K": {"300 K": [742, 544, 348, 163], "600 K": [819, 621, 423, 228], "900 K": [858, 660, 461, 264]}, "seebeck_coefficient_with_scattering_by_density_of_states_microvolt_per_K": {"300 K": [674, 477, 286, 133], "600 K": [784, 586, 388, 201], "900 K": [827, 628, 430, 235]}, "conductivity_over_relaxation_time_1e18_per_ohm_m_s": {"300 K": [0.014, 0.14, 1.4, 14], "600 K": [0.013, 0.13, 1.3, 13], "900 K": [0.012, 0.12, 1.2, 12]}, "fermi_level_below_the_valence_band_top_eV": {"300 K": [-0.15, -0.09, -0.03, 0.04], "600 K": [-0.36, -0.25, -0.12, 0.01], "900 K": [-0.6, -0.42, -0.24, -0.05]}, "conductivity_mass_in_electron_masses": {"300 K": [2.0, 2.0, 2.0, 2.1], "600 K": [2.1, 2.1, 2.1, 2.2], "900 K": [2.3, 2.3, 2.3, 2.3]}, "seebeck_mass_in_electron_masses": {"300 K": [6.9, 6.9, 6.9, 6.9], "600 K": [6.2, 6.2, 6.2, 6.1], "900 K": [5.6, 5.6, 5.6, 5.5]}, "highest_power_factor_over_relaxation_time_1e10_W_per_m_K2_s": {"300 K": 37, "600 K": 68, "900 K": 84}, "doping_at_that_power_factor_per_cm3": {"300 K": 1e+21, "600 K": 1e+21, "900 K": 1e+21}, "seebeck_coefficient_at_that_power_factor_microvolt_per_K": {"300 K": 163, "600 K": 228, "900 K": 264}, "gap_of_these_bands_eV": 4.03}, "structure": {"cell": {"a": 7.974}, "sites": [["Ba", "8c", 0.25, 0.25, 0.25], ["Al", "4a", 0, 0, 0], ["Ta", "4b", 0.5, 0.5, 0.5], ["O", "24e", 0.2479, 0, 0]], "relaxed_in": "r²SCAN", "starting_structure": "a calculated one from the Alexandria database"}, "ground_state": {"method": "r²SCAN", "program": "dft", "energy_above_hull_meV_per_atom": 0, "magnetic_order": "none"}, "notes_on_the_results": {"notes": ["The bands have a gap of 4.03 eV, against a gap of 4.14 eV without spin–orbit coupling.", "Within 0.3 eV of their top, the valence bands have maxima at Γ (one valley, shared by 2 bands), at Γ (one valley, 0.02 eV lower) and at Γ (one valley, shared by 2 bands, 0.17 eV lower).", "The highest power factor is sought among the dopings of 10¹⁷ to 10²¹ per cm³ that give the coefficient the carriers' own sign, and leave the Fermi level within 0.5 eV of the gap. At 300, 600 and 900 K it is still rising at one of those limits."]}, "run_times": {"this_property": ["r²SCAN+SOC single point with band energies, 2 runs (10 atoms, 4×4×4 k-mesh): 8 s (bands at 2 k-points) and 16 s (bands at 20 k-points) on 4 vCPUs (AMD EPYC).", "r²SCAN+SOC single point with band energies (10 atoms, 4×4×4 k-mesh, bands at 59 k-points): 9 s on 16 vCPUs (AMD EPYC).", "BoltzTraP2, band interpolation and Boltzmann transport (10 atoms, 12 bands, 61 irreducible k-points): 6 s on 4 vCPUs (AMD EPYC).", "BoltzTraP2, band interpolation and search for valleys (10 atoms, 12 bands, 61 irreducible k-points): 3 s on 4 vCPUs (AMD EPYC).", "Together these used 4.6 vCPU-minutes."]}}